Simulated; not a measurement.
{"formula": "ScAl3", "space_group": "Pm-3m", "property": "the elastic constants, and the bulk, shear and Young's moduli", "method": {"name": "small strains, starting from the crystal as relaxed in rev-vdW-DF2", "program": "VASP 6.6.1", "run_in": "rev-vdW-DF2", "as_run": ["VASP strained the relaxed crystal, in rev-vdW-DF2."], "in_general": "The cell is strained slightly along each independent direction, its atoms are relaxed, and the elastic constants are read from the stresses, in the ground state's own method and magnetic order. The moduli are Hill's means for a dense polycrystal at 0 K. They say how a perfect crystal gives at first, and nothing of when it yields or breaks. Our DFT code, VASP or ABINIT gives the forces and stresses, and our own scripts fit the constants to them. Outside our DFT code they also relax the atoms, and they correct VASP's stress for its cutoff."}, "notes": ["VASP strained the relaxed crystal, in rev-vdW-DF2."], "values": {"bulk_modulus_in_GPa": 88, "shear_modulus_in_GPa": 70, "Young's_modulus_in_GPa": 167}, "structure": {"cell": {"a": 4.091}, "sites": [["Sc", "1a", 0, 0, 0], ["Al", "3c", 0, 0.5, 0.5]], "relaxed_in": "rev-vdW-DF2", "starting_structure": "a calculated one from the Materials Project"}, "notes_on_the_results": {"notes": ["Elastic constants in GPa (atoms relaxed under strains of about 2%): C₁₁ = 183, C₁₂ = 40.4, C₄₄ = 69.9.", "A polycrystal, by Hill's mean: bulk modulus 87.9 GPa, shear modulus 70.5 GPa, Young's modulus 167 GPa, Poisson's ratio 0.18."]}, "run_times": {"this_calculation": ["The learned potential PET-OMat, finite-difference Hessian to precondition DFT's relaxation, 2 runs (4 atoms): 1 s each on 4 vCPUs (AMD EPYC).", "VASP, rev-vdW-DF2 relaxation in a fixed cell for the elastic constants, 2 runs (4 atoms, 18×18×18 k-mesh, 1 step): 1.9 to 2.2 min each on 16 vCPUs.", "Together these used 65 vCPU-minutes."]}}